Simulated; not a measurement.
{"formula": "HgZr2I4", "space_group": "C2/m", "property": "band gap", "method": {"name": "HSE06, without phonons or spin–orbit coupling, but for the values that name the coupling", "program": "dft", "known_error": "In our tests on 27 semiconductors to which it gave under 1 eV, HSE06 missed the measured gap by 0.2 eV on average."}, "notes": ["HSE06's band edges were sought on its k-mesh, at points where the ground state's bands lie at or near their edges, and where its own levels pointed to a narrower gap. So a place that symmetry doesn't fix is usually taken from those bands, and is only rough.", "The change that spin–orbit coupling makes to the gap is from HSE06 made self-consistent with it.", "Coordinates of k are in the reciprocal axes of the conventional cell."], "caution": "The crystal's structure or ground state is in some doubt; see the notes after the results.", "structure": {"cell": {"a": 19.229, "b": 3.74, "c": 6.851, "beta": 91.06}, "sites": [["Hg", "2a", 0, 0, 0], ["Zr", "4i", 0.2532, 0, 0.3136], ["I", "4i", 0.1344, 0, 0.5725], ["I", "4i", 0.334, 0, 0.9247]], "relaxed_in": "r²SCAN+rVV10", "starting_structure": "a calculated one from the Alexandria database"}, "values": {"band_gap_eV": 0.71, "gap_type": "indirect", "valence_top_at": "near k = (0, 0.15, 0)", "conduction_bottom_at": "near k = (1, 0.13, −0.5)", "least_direct_gap_eV": 0.81, "least_direct_gap_at": "near k = (0, 0.15, 0)", "band_gap_with_spin_orbit_eV": 0.69, "least_direct_gap_with_spin_orbit_eV": 0.8}, "ground_state": {"method": "r²SCAN+rVV10", "program": "dft", "energy_above_hull_meV_per_atom": 75, "band_gap_eV": 0.36, "band_gap_with_spin_orbit_eV": 0.35, "magnetic_order": "none"}, "notes_on_the_results": {"notes": ["The coupling changes the ground state's gap by at most a third, and on average narrows its direct gaps by under a third of the least one, so the bands are taken not to be inverted by it.", "The remaining notes are on the crystal's structure and ground state.", "The crystal's relaxation moved far from the starting structure.", "The crystal's strongest bonds, judged by their lengths, formed layers before its relaxation, and now form a three-dimensional network."]}, "run_times": {"this_property": ["HSE06 single point with band energies, 3 runs (7 atoms): from 11 s (25 k-points, bands at 7 k-points) to 33 s (64 k-points, bands at 6 k-points) on 16 vCPUs, summing to 60 s.", "HSE06+SOC single point with band energies (7 atoms, 64 k-points, bands at 4 k-points): 85 s on 32 vCPUs (AMD EPYC).", "Together these used 61 vCPU-minutes."]}}